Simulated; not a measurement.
{"formula": "Zr6RhSb2", "space_group": "P-62m", "property": "orbital make-up of the electronic states", "method": {"name": "r²SCAN, with Löwdin's projections of the states", "program": "our DFT code", "known_error": "In our tests on 61 crystals, our DFT code and VASP agreed within 0.05 eV on a centre and 1 point on a share nine times in ten, but another choice of orbitals often changes a share by 10 to 60% of itself, and typically moves a centre by 0.1 eV, or by 0.3 for an early metal's d and 0.7 for a metal's p."}, "notes": ["Our DFT code projects the states on free atoms' orbitals, made orthogonal by Löwdin's method, and our own script averages over energy, so counts and shares are approximate.", "A shell's centre is the mean energy of the middle 80% of its filled states, over all its element's atoms, and its marks are the means around their 10% and 90% points. Its count includes its share of the bonds, so a formally empty shell has one too.", "Energies are from the Fermi level, and states are counted down to −12 eV, or −17 for Zr 4d, Sb 5s and Sb 5p. A shell may have gaps between its marks, so its centre is a mean and needn't be a level. Weight in a distant band can pull a mark far out, and the centre too.", "Densities of states are of both spins, and are converged to about 5%, except beside narrow peaks and in dips. Those at the Fermi level are averaged over about 0.1 eV, so beside a steep edge they take in its tail.", "The rest of the states lies in shells that aren't named, such as most elements' outer s, or in no orbital, as between the atoms. Most metals' empty p shells aren't projected on, so their neighbours' counts and shares take in part of that weight.", "These states are calculated without spin–orbit coupling, which would split Sb 5p."], "values": {"filled_shells": {"Zr 4d": {"electrons_per_atom": 3.1, "centre_eV": -1.74, "lower_mark_eV": -4.4, "upper_mark_eV": -0.3}, "Rh 4d": {"electrons_per_atom": 8.2, "centre_eV": -3.22, "lower_mark_eV": -4.0, "upper_mark_eV": -2.0}, "Sb 5s": {"electrons_per_atom": 1.5, "centre_eV": -10.21, "lower_mark_eV": -10.9, "upper_mark_eV": -7.9}, "Sb 5p": {"electrons_per_atom": 3.6, "centre_eV": -3.61, "lower_mark_eV": -5.0, "upper_mark_eV": -1.5}}, "states_at_the_fermi_level_per_eV_per_atom": 0.63, "mean_states_per_eV_per_atom_in_ranges_from_the_fermi_level": {"−1.5 to 0 eV": 1.04, "−0.3 to 0 eV": 0.84, "0 to 0.3 eV": 0.61, "0 to 1.5 eV": 0.7}, "shares_at_the_fermi_level_percent": {"Zr 4d": 81, "Rh 4d": 5, "Sb 5p": 2, "the rest": 11}, "states_at_the_fermi_level_per_eV_per_atom_of_its_element": {"Zr 4d": 0.76, "Rh 4d": 0.27, "Sb 5s": 0.006, "Sb 5p": 0.061}}, "structure": {"cell": {"a": 7.875, "c": 3.648}, "sites": [["Zr", "3f", 0.4065, 0, 0], ["Zr", "3g", 0.7517, 0, 0.5], ["Rh", "1a", 0, 0, 0], ["Sb", "2d", "1/3", "2/3", 0.5]], "relaxed_in": "r²SCAN", "starting_structure": "a calculated one from the Open Quantum Materials Database"}, "ground_state": {"method": "r²SCAN", "program": "our DFT code", "energy_above_hull_meV_per_atom": 0, "magnetic_order": "none"}, "notes_on_the_results": {"notes": ["Within 1.5 eV of the Fermi level the density of states, per eV and atom and averaged over about 0.1 eV, is highest (1.26) at −0.80 eV. It stays above half of that from −1.53 to −0.03 eV, which reaches beyond those 1.5 eV. Within 1.5 eV of the Fermi level it is lowest (0.52) at +0.75 eV."]}, "run_times": {"this_property": ["Our DFT code, r²SCAN single point with density of states (9 atoms, 250 k-points, 1,800-point k-mesh for the density of states): 26 s on 16 vCPUs (AMD EPYC)."]}}